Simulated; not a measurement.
{"formula": "MnCu5Zn6", "space_group": "Immm", "property": "magnetocrystalline anisotropy and orbital moments", "method": {"name": "r²SCAN with spin–orbit coupling, in the projected form, by second variation, summed by tetrahedra", "program": "dft", "known_error": "On 20 ferromagnetic metals in our tests, given their measured structures and orders, it had the measured easy direction for 16 and the anisotropy constant within a factor of two for 10, but another order can reverse its sign. r²SCAN has no unique form for spins that can tilt. On 60 random magnets with small cells, in the DFT code but with smearing, older PAW data and coarser k-meshes, the spin–orbit part in its multicollinear form, which we trust less, differed from the projected form's by a median of 21%, and had the other sign for 6. In the projected form, second variation came within 10% of self-consistent runs for 56 of the 58 of those that had both."}, "notes": ["The anisotropy field is 2K/M, the magnetic hardness is √(K/μ₀M²), and the bound on the energy product is for a coercivity as large as that field.", "The anisotropy is for 0 K, and includes the dipolar energy. We haven't tested the orbital moments against measurements.", "An element's sites are numbered as they come in the structure.", "The remaining notes are on the crystal's structure and ground state.", "r²SCAN can give a metal moments that are too large, or that the real one lacks, and can choose the wrong order."], "values": {"anisotropy_constant_MJ_per_m3": 0.02, "anisotropy_energy_meV_per_magnetic_atom": 0.019, "easy_axis": "b", "hard_axis": "a", "direction_is_clear_of_the_k_point_error": true, "anisotropy_field_T": 0.17, "magnetic_hardness_parameter": 0.54, "bound_on_the_energy_product_kJ_per_m3": 17, "spin_magnetisation_T": 0.29, "orbital_moments_μB": {"spins along b": {"Mn": 0.01, "Cu3": 0.005}, "spins along c": {"Mn": 0.011, "Cu3": 0.005}}}, "structure": {"cell": {"a": 3.846, "b": 6.964, "c": 11.431}, "sites": [["Mn", "2a", 0, 0, 0], ["Cu", "2d", 0.5, 0, 0.5], ["Cu", "4i", 0, 0, 0.3253], ["Cu", "4j", 0.5, 0, 0.1626], ["Zn", "4h", 0, 0.2362, 0.5], ["Zn", "8l", 0, 0.2595, 0.1681]], "relaxed_in": "r²SCAN", "starting_structure": "a calculated one from the Alexandria database"}, "ground_state": {"method": "r²SCAN", "program": "dft", "energy_above_hull_meV_per_atom": 30, "magnetic_order": "ferromagnetic"}, "notes_on_the_results": {"notes": ["Spin–orbit coupling is added to the collinear state by second variation. In r²SCAN the spin moments within atomic spheres are Mn 3.79, Cu3 0.05 μB.", "The easiest direction is b. Spins along c cost 0.0191 meV per magnetic atom more, and along a, the hardest, 0.0640. The barrier between the first two is K = 0.0199 MJ/m³, to within about 0.0028 from the k-points and how they are summed.", "In meV per magnetic atom, the energy along c less that along b is made of +0.0250 from spin–orbit coupling in second variation with smearing, −0.0002 from removing the smearing and −0.0057 from the dipolar fields between the atoms (without a sample's shape). Half the change in each element's spin–orbit energy is Mn +0.0089, Cu −0.0029, Zn +0.0191. That splits what two elements cause together equally between them, and would add up to the first part if second order were exact.", "Orbital moments are means over a site's atoms, projected on orthogonalised (Löwdin) atomic orbitals, in second variation, and positive where parallel to the atom's spin.", "The dipolar part is summed over the spin density of the run without spin–orbit coupling. It leaves out each atom's field on itself, taking an atom to be all the points that lie nearest to it. With touching spheres as the atoms, it would be −0.0059 meV per magnetic atom, in place of −0.0057.", "In its projected form, r²SCAN sees the spin density only along the direction that is being tested, so a tilt of the spins away from that direction has no exchange field.", "The finest k-mesh has 2,880 points. The directions' energies are summed on it by tetrahedra, which have no smearing but converge more slowly with the k-mesh. The density, the spin and orbital moments and the elements' shares have a Gaussian smearing of 0.1 eV. The PAW data and the cutoff, of 528 eV, are the defaults of the DFT code."]}, "run_times": {"this_property": ["r²SCAN single point (12 atoms, 360 k-points, spin-polarised): 23 s on 8 vCPUs (Intel Xeon).", "NumPy and SciPy, dipolar sum over the spin density: 4 s on 8 vCPUs (Intel Xeon).", "r²SCAN single point with force-theorem magnetic anisotropy, continued from the converged state (12 atoms, 360 k-points, 2,880-point k-mesh for the non-self-consistent bands, spin-polarised): 3.7 min on 8 vCPUs (Intel Xeon).", "Together these used 33 vCPU-minutes."]}}